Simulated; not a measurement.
{"formula": "BaGa2Po4", "space_group": "I422", "property": "orbital make-up of the electronic states", "method": {"name": "r²SCAN+rVV10, with Löwdin's projections of the states", "program": "our DFT code", "known_error": "In our tests on 61 crystals, our DFT code and VASP agreed within 0.05 eV on a centre and 1 point on a share nine times in ten, but another choice of orbitals often changes a share by 10 to 60% of itself, and typically moves a centre by 0.1 eV, or by 0.3 for an early metal's d and 0.7 for a metal's p."}, "notes": ["Our DFT code projects the states on free atoms' orbitals, made orthogonal by Löwdin's method, and our own script averages over energy, so counts and shares are approximate.", "A shell's centre is the mean energy of the middle 80% of its filled states, over all its element's atoms, and its marks are the means around their 10% and 90% points. Its count includes its share of the bonds, so a formally empty shell has one too.", "Energies are from the valence-band top, and states are counted down to −17 eV. A shell may have gaps between its marks, so its centre is a mean and needn't be a level. Weight in a distant band can pull a mark far out, and the centre too.", "The shares of the highest filled and the lowest empty state are means over any states that are degenerate with them. Those within 0.3 eV can differ, since a flatter band nearby can outweigh that state.", "The rest of the states lies in shells that aren't named, such as most elements' outer s, or in no orbital, as between the atoms. Most metals' empty p shells aren't projected on, so their neighbours' counts and shares take in part of that weight.", "The empty d shell of Ba is projected on for the shares, and not for the counts.", "The d shell of Ba is wide enough to take in part of the neighbours' states, so its weight in the filled states can be too high.", "These states are calculated without spin–orbit coupling, which would split Ba 5p and Po 6p, and could mix or swap the make-up of the band edges.", "The remaining notes are on the crystal's structure and ground state.", "Nearly all the compounds of Po from which the hull is built are copies of like elements' compounds, so a missing competing phase is likelier than usual.", "Without spin–orbit coupling, the gap in r²SCAN+rVV10 of a compound of Pb, Bi or Po can be far wider than the real one, as it is in PbTe and Bi₂Te₃.", "With spin–orbit coupling a gap in r²SCAN+rVV10 is usually too narrow, so it needn't be nearer the real one than the gap without."], "caution": "The crystal's structure or ground state is in some doubt; see the notes after the results.", "values": {"filled_shells": {"Ba 5p": {"electrons_per_atom": 6.0, "centre_eV": -13.6, "lower_mark_eV": -13.9, "upper_mark_eV": -12.7}, "Ga 4s": {"electrons_per_atom": 1.2, "centre_eV": -6.28, "lower_mark_eV": -10.9, "upper_mark_eV": -4.1}, "Ga 4p": {"electrons_per_atom": 1.8, "centre_eV": -4.4, "lower_mark_eV": -12.8, "upper_mark_eV": -1.3}, "Po 6p": {"electrons_per_atom": 4.5, "centre_eV": -2.0, "lower_mark_eV": -4.9, "upper_mark_eV": -0.7}}, "shares_within_0.3_eV_of_the_valence_band_top_percent": {"Po 6p": 86, "Ga 4p": 11, "Ba 5d": 1, "Ga 4s": 1, "the rest": 2}, "shares_within_0.3_eV_of_the_conduction_band_bottom_percent": {"Ga 4s": 41, "Po 6p": 39, "Ba 5d": 14, "Ga 4p": 3, "the rest": 3}, "shares_of_the_highest_filled_state_percent": {"Po 6p": 86, "Ga 4p": 13, "the rest": 1}, "shares_of_the_lowest_empty_state_percent": {"Ga 4s": 44, "Po 6p": 38, "Ba 5d": 15, "the rest": 3}}, "structure": {"cell": {"a": 8.683, "c": 6.882}, "sites": [["Ba", "2a", 0, 0, 0], ["Ga", "4c", 0, 0.5, 0], ["Po", "8j", 0.1739, 0.6739, 0.25]], "relaxed_in": "r²SCAN+rVV10", "starting_structure": "a calculated one, made by putting other elements into a structure from the Materials Project or the Crystallography Open Database, with its cell estimated from like compounds, by learned potentials and a fit to DFT's volumes"}, "ground_state": {"method": "r²SCAN+rVV10", "program": "our DFT code", "energy_above_hull_meV_per_atom": 6, "magnetic_order": "none"}, "notes_on_the_results": {"notes": ["The highest energy at which Ba 5p holds most of the states is −13.46 eV, with no empty range between that and the next filled states.", "The remaining notes are on the crystal's structure and ground state.", "The crystal lies 6 meV per atom above another structure of this formula, one built by analogy with a form of BaAl₂Te₄, in space group P4/nbm.", "Spin–orbit coupling takes the ground state's density of states at the Fermi level from 0.00 to 0.05 per eV per atom."]}, "run_times": {"this_property": ["Our DFT code, r²SCAN+rVV10 single point with density of states, 2 runs (7 atoms, 6×6×6 k-mesh, 11×11×11 k-mesh for the density of states): 61 to 64 s each on 16 vCPUs (Intel Xeon).", "Of these, the runs added for the analysis of the shells (methods run: r²SCAN+rVV10) used 17 vCPU-minutes.", "Of these, the runs added for the analysis of the band edges (methods run: r²SCAN+rVV10) used 16 vCPU-minutes.", "A calculation may also rest on runs that weren't added for it."]}}